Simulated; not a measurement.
{"formula": "Ba2CaTe3", "space_group": "P-3m1", "property": "lattice thermal conductivity", "of": {"temperature_K": 600}, "method": {"name": "the phonons' Boltzmann equation with three-phonon, four-phonon and isotope scattering, and wave-like tunnelling between branches, on forces from r²SCAN+rVV10", "program": "The DFT code, phono3py 4.13 and FourPhonon 1.3, with our own scripts for the force constants", "known_error": "In our test of r²SCAN near 300 K on 44 crystals that are bonded in three dimensions, it lay typically 13% above single crystals' measured values and 50% above polycrystals', and one in ten was off by a factor of 2."}, "notes": ["Ba and Ca are ordered here on sites with like surroundings, over which a real sample may mix them at random. The conductivity is the ordered model's. Scattering by disorder is left out, so the disordered alloy's may be several times lower, above all where it mixes unlike masses.", "The conductivity is a mean over directions, for the perfect lattice as it is at 0 K, whether or not that survives to this temperature.", "The force constants were fitted to the forces in 124 randomly displaced supercells, with Born charges found by perturbation theory with r²SCAN.", "The strongest bonds set the cubic forces' share, which says little of a loosely held atom.", "The carriers' medians are weighted by the heat that each mode carries, and that of the free path needn't be the product of the other two. These medians follow whichever modes still carry the heat, so more scattering can raise them.", "Branches are counted from the lowest at each wavevector.", "The phonons' mesh has 2,023 wavevectors, and a listed mode's share of the heat is that of all its equivalent wavevectors together. The modes nearest Γ also stand for the longer waves that the mesh misses, so their shares, and those of the lowest frequencies, depend on the mesh. The four-phonon rates are sampled at random, so the lifetime and share of a mode that is scattered mostly that way can be far off.", "Tunnelling between branches is in the conductivity, and is left out of the shares of the heat and of the medians.", "An element's sites are numbered in the order in which the structure lists them.", "Wavevectors q are in the reciprocal axes of the conventional cell.", "The values leave out spin–orbit coupling.", "The remaining notes are on the crystal's structure and ground state.", "The gap in r²SCAN+rVV10 is typically 20 to 30% too narrow, by our tests.", "With spin–orbit coupling a gap in r²SCAN+rVV10 is usually too narrow, so it needn't be nearer the real one than the gap without."], "structure": {"cell": {"a": 4.797, "c": 11.804}, "sites": [["Ba", "2d", "1/3", "2/3", 0.3227], ["Ca", "1a", 0, 0, 0], ["Te", "1b", 0, 0, 0.5], ["Te", "2d", "1/3", "2/3", 0.8551]], "relaxed_in": "r²SCAN+rVV10", "starting_structure": "a calculated one from the Open Quantum Materials Database"}, "values": {"conductivity_W_per_m_K": 1.8, "conductivity_by_axis_W_per_m_K": {"a": 1.8, "b": 1.8, "c": 2.0}, "isotopically_pure_conductivity_W_per_m_K": 1.9, "conductivity_in_100_nm_grains_W_per_m_K": 1.5, "conductivity_by_axis_within_one_100_nm_grain_W_per_m_K": {"a": 1.5, "b": 1.5, "c": 1.6}, "frequency_below_which_heat_is_carried_in_100_nm_grains_cm-1": {"50%": 51, "90%": 89}, "percent_of_heat_by_the_lowest_three_branches_in_100_nm_grains": 54, "lattice_thermal_diffusivity_mm2_per_s": 1.8, "isochoric_heat_capacity_MJ_per_m3_K": 1.05, "heat_carriers": {"median_free_path_nm": 11, "median_speed_km_per_s": 1.6, "median_lifetime_ps": 6.4, "percent_of_heat_capacity_that_carries_half_the_heat": 4.8}, "frequency_below_which_heat_is_carried_cm-1": {"50%": 46, "90%": 87}, "percent_of_heat_by_frequency_cm-1": {"0 to 20": 18, "20 to 30": 11, "30 to 40": 13, "40 to 50": 15, "50 to 60": 13, "60 to 70": 11, "70 to 80": 5, "80 to 90": 7, "90 to 100": 4, "over 100": 4}, "percent_of_heat_by_branch": {"1": 23, "2": 19, "3": 18, "4": 8, "5": 8, "6": 7, "7 to 18": 17}, "modes_that_carry_the_most_heat": [{"branch": 2, "at": "q = (1/17, 0, 1/7)", "equivalent_wavevectors": 6, "frequency_cm-1": 10, "speed_km_per_s": 1.7, "lifetime_ps": 180, "percent_of_heat": 2.4}, {"branch": 3, "at": "q = (0, 0, 1/7)", "equivalent_wavevectors": 2, "frequency_cm-1": 13, "speed_km_per_s": 3.3, "lifetime_ps": 110, "percent_of_heat": 2.1}, {"branch": 1, "at": "q = (1/17, 0, 1/7)", "equivalent_wavevectors": 6, "frequency_cm-1": 10, "speed_km_per_s": 1.6, "lifetime_ps": 160, "percent_of_heat": 2.0}, {"branch": 1, "at": "q = (1/17, 1/17, 0)", "equivalent_wavevectors": 6, "frequency_cm-1": 13, "speed_km_per_s": 1.6, "lifetime_ps": 140, "percent_of_heat": 1.5}, {"branch": 3, "at": "q = (1/17, 0, 0)", "equivalent_wavevectors": 6, "frequency_cm-1": 17, "speed_km_per_s": 3.8, "lifetime_ps": 14, "percent_of_heat": 1.2}, {"branch": 1, "at": "q = (0, 1/17, 1/7)", "equivalent_wavevectors": 6, "frequency_cm-1": 11, "speed_km_per_s": 2.3, "lifetime_ps": 38, "percent_of_heat": 1.0}, {"branch": 3, "at": "q = (0, 1/17, 1/7)", "equivalent_wavevectors": 6, "frequency_cm-1": 21, "speed_km_per_s": 3.4, "lifetime_ps": 17, "percent_of_heat": 1.0}, {"branch": 1, "at": "q = (2/17, 1/17, 1/7)", "equivalent_wavevectors": 12, "frequency_cm-1": 21, "speed_km_per_s": 1.5, "lifetime_ps": 55, "percent_of_heat": 0.9}], "heat_capacity_weighted_anharmonic_linewidth_percent_of_frequency": 3.4, "that_linewidth_without_four_phonon_scattering_percent": 2.0, "cubic_forces_at_classical_thermal_displacements_percent_of_harmonic": 28, "four_phonon_percent_of_heat_carrying_phonons_scattering": 18, "tunnelling_percent_of_conductivity": 8}, "ground_state": {"method": "r²SCAN+rVV10", "program": "dft", "energy_above_hull_meV_per_atom": 24, "magnetic_order": "none"}, "notes_on_the_results": {"notes": ["The conductivity would be 27% higher without four-phonon scattering, and 2% lower in the relaxation-time approximation.", "Our own correction for the longest sound waves, which phono3py's mesh samples poorly, gives 5% of the conductivity.", "The grains' walls are taken to scatter every phonon. The conductivity in grains includes 0.14 W/(m K) of tunnelling, which was calculated again with the walls' scattering added to the modes' widths. The values by axis within one grain include tunnelling.", "Tunnelling isn't calculated again for the mean values without four-phonon scattering and with one isotope of each element, but is held at 0.14 W/(m K).", "By the fitted force constants, the lowest optical mode at Γ is 58 cm⁻¹, moving the atoms mostly perpendicular to c, with 63% of its kinetic energy on Ba and 37% on Te (37% on Te2); and the lowest mode of the waves that double the cell, at A, is 31 cm⁻¹, moving the atoms mostly perpendicular to c, with 54% of its kinetic energy on Ba and 46% on Te (30% on Te1 and 15% on Te2). Under 40 cm⁻¹ the fit can be off by tens of cm⁻¹, and can hide a weak instability. A mode can be low because its atoms are heavy, so these shares needn't show which atom is held most loosely.", "A separate calculation of its harmonic spectrum, by frozen waves, found no imaginary mode at its own wavevectors."]}, "run_times": {"this_property": ["Drawing of randomly displaced supercells: 1 s on 4 vCPUs (Intel Xeon).", "r²SCAN+rVV10 single point, 90 runs: from 7 s (18 atoms, 16 k-points) to 23 s (30 atoms, 20 k-points) on 16 vCPUs (AMD EPYC), summing to 16 min.", "r²SCAN+rVV10 single point, 38 runs: from 15 s (18 atoms, 2×2×2 k-mesh) to 32 s (24 atoms, 8 k-points) on 4 vCPUs, summing to 15 min.", "r²SCAN DFPT permittivity and Born charges with their ground state (6 atoms, 72 k-points, further k-points of its own for the field's response): 33 s on 4 vCPUs (Intel Xeon).", "phono3py and FourPhonon, phonon Boltzmann transport with three-phonon scattering and randomly sampled four-phonon processes, after a fit of force constants to given forces (6 atoms, 2,023 three-phonon q-points): 2.6 min on 16 vCPUs (AMD EPYC).", "Together these used 6.0 vCPU-hours."]}}